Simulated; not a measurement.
{"formula": "Au8In2Bi", "space_group": "P-1", "property": "plasma frequency and Fermi velocity", "method": {"name": "r²SCAN", "program": "The DFT code and BoltzTraP2 26.3.1", "known_error": "In our tests on 28 metals, its plasma frequencies missed the measured ones by 13% in the median and were mostly too high, most of all in the magnets Fe and FeSn, at 1.7 and 2.6 times the measured."}, "notes": ["BoltzTraP2 interpolated the bands from 11800 irreducible k-points. The sums over the Fermi surface are at 300 K, without spin–orbit coupling. The plasma frequency is Drude's, unscreened. All electrons are taken to have one mean free path λ, which isn't calculated. Correlations that make electrons heavier are left out.", "The remaining notes are on the crystal's structure and ground state.", "The crystal's structure is within 0.1 Å of space group C2/m."], "structure": {"cell": {"a": 5.545, "b": 5.681, "c": 7.851, "alpha": 68.7, "beta": 78.45, "gamma": 89.99}, "sites": [["Au", "2i", 0.2712, 0.8352, 0.3296], ["Au", "2i", 0.2745, 0.4239, 0.6651], ["Au", "2i", 0.2721, 0.9186, 0.6626], ["Au", "2i", 0.5002, 0.2585, 0.0005], ["In", "2i", 0.1868, 0.3424, 0.3164], ["Bi", "1a", 0, 0, 0]], "relaxed_in": "r²SCAN", "starting_structure": "a calculated one from the Alexandria database"}, "values": {"plasma_frequency_eV": 4.93, "rms_fermi_velocity_1e5_m_per_s": 8.12, "resistivity_times_mean_free_path_1e-16_ohm_m2": 17.9, "lowest_plasma_frequency_eV": 4.17, "highest_plasma_frequency_eV": 5.62, "resistivity_times_mean_free_path_along_best_axis_1e-16_ohm_m2": 14.8, "resistivity_times_mean_free_path_along_worst_axis_1e-16_ohm_m2": 23.3}, "ground_state": {"method": "r²SCAN", "program": "dft", "energy_above_hull_meV_per_atom": 46, "magnetic_order": "none"}, "notes_on_the_results": {"notes": ["The plasma frequency is 5.62 eV at 16° from the normal to the ab plane, 4.88 at 2° from b and 4.17 at 16° from a, with a root mean square of 4.93. On their own k-mesh, these sums have 0.29 states per eV and atom at the Fermi level.", "The resistivity times λ is 14.8 × 10⁻¹⁶ Ω m² at 15° from the normal to the ab plane, 17.3 at 3° from b and 23.3 at 14° from a, with a harmonic mean of 17.9."]}, "run_times": {"this_property": ["r²SCAN single point with band energies, 26 runs (11 atoms, 245 k-points): from 20 s (bands at 693 k-points) to 1.9 min (bands at 908 k-points) on 16 vCPUs, summing to 17 min.", "BoltzTraP2, band interpolation and Boltzmann transport, 3 runs (11 atoms, 5 bands): from 7 s (182 irreducible k-points) to 13 s (1,387 irreducible k-points) on 4 vCPUs (AMD EPYC), summing to 28 s.", "BoltzTraP2, band interpolation and Boltzmann transport, 2 runs (11 atoms, 5 bands): 69 s (4,200 irreducible k-points) and 6.7 min (11,800 irreducible k-points) on 32 vCPUs.", "Together these used 8.8 vCPU-hours."]}}